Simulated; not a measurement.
{"formula": "BiSb3Te6", "space_group": "R-3m", "property": "a calculation that gave no result", "of": {"calculation": "a search for hops corrected by DFT", "settings": {"ion": "Bi", "by": "vacancy", "directions": 3}}, "method": {"name": "a search for hops corrected by DFT, for the crystal as relaxed in r²SCAN+rVV10", "program": "UPET 0.3.1, and the DFT code"}, "notes": ["The remaining notes are on the crystal's structure and ground state.", "The ground state's band edges weren't searched for again with spin–orbit coupling, so its gap with that may be too wide. The ground state's two gaps alone don't show whether spin–orbit coupling has inverted the bands.", "Without spin–orbit coupling, the gap in r²SCAN+rVV10 of a compound of Pb, Bi or Po can be far wider than the real one, as it is in PbTe and Bi₂Te₃.", "With spin–orbit coupling a gap in r²SCAN+rVV10 is usually too narrow, unless the bands are inverted, so it needn't be nearer the real one than the gap without."], "structure": {"cell": {"a": 8.628, "c": 31.106}, "sites": [["Bi", "6c", 0, 0, 0.3984], ["Sb", "18h", 0.1659, 0.8341, 0.9363], ["Te", "3a", 0, 0, 0], ["Te", "6c", 0, 0, 0.2162], ["Te", "9e", 0.5, 0, 0], ["Te", "18h", 0.1621, 0.8379, 0.1192]], "relaxed_in": "r²SCAN+rVV10", "starting_structure": "an ordered model of a disordered alloy, made by putting other elements into a structure from the Materials Project or the Crystallography Open Database and relaxing it with the learned potential PET-OMat"}, "ground_state": {"method": "r²SCAN+rVV10", "program": "dft", "energy_above_hull_meV_per_atom": 0, "magnetic_order": "none"}, "notes_on_the_results": {"notes": ["No barrier is given for Bi by vacancies in all three directions, since DFT didn't settle the saddle in 10 steps from the learned potential's structure. The search ran in the learned potential PET-OMat, in a supercell of 80 atoms that repeats every 14.4 Å, with the crystal's lattice held. The vacancy is made by removing Bi³⁺, against a uniform background charge. A real vacancy may take a lower charge than that. Energies are counted from the vacancy's lowest form, and the potential's values, with the same correction for the cell's size, are in brackets. Those values and all of the potential's other figures below come from structures that the potential relaxed and DFT didn't. The hop calculated in r²SCAN+rVV10 is one of 6.42 Å, with its saddle at 3.95 eV (3.36). DFT's steps broke off before they had settled the saddle at 3.95 eV, so that energy is only the last step's, and is no result. The potential's own energies, on structures that it relaxed and DFT didn't, give 3.36 eV. Taken as they stand, DFT's give a path in all three directions at 3.95 eV, which includes +0.11 eV for the cell's size, from structures that the potential relaxed and DFT didn't. That figure comes from a run that broke down, so it is no result. The path also needs 1 other kind of hop, with a lower saddle, which only the potential calculated. Within one search, any second potential only recalculates the energies, with no atom moved, and its figures aren't given here."]}, "run_times": {"this_calculation": ["The learned potential PET-MAD, relaxations and nudged elastic bands for a vacancy's hops, then single points of the smaller cell in PET-OMat (79 atoms, at least 1 path, minima and saddles relaxed again with 319 atoms): 11 min on 16 vCPUs (AMD EPYC).", "The learned potential PET-OMat, relaxations and nudged elastic bands for a vacancy's hops, then single points of the smaller cell in PET-MAD (79 atoms, at least 3 paths, minima and saddles relaxed again with 319 atoms): 36 min on 16 vCPUs (AMD EPYC).", "The learned potential PET-OMat, finite-difference Hessian to precondition DFT's steps, 2 runs (79 atoms): 41 to 51 s each on 4 vCPUs (AMD EPYC).", "r²SCAN+rVV10 single point, 14 runs (79 atoms, 4 k-points, charged cell): 19 to 47 s each on 16 vCPUs (AMD EPYC), summing to 8.2 min.", "Together these used 15 vCPU-hours."]}}